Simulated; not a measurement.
{"formula": "Zr2TiS6", "space_group": "C2/m", "property": "band gap under pressure", "method": {"name": "r²SCAN+rVV10, from cells of slightly less and more volume with the shape and atoms relaxed, at 0 K", "program": "dft", "known_error": "In our tests of r²SCAN on nine mostly stiff crystals without moments, the gap's dE/d ln V was on average 1.0 eV from the measured one and its dE/dP 7 meV per GPa, though a soft crystal's error per GPa can be many times that."}, "notes": ["Its molecules, chains or layers are only weakly bound to one another, so the modulus, and any slope per GPa, is rough."], "caution": "The crystal's structure or ground state is in some doubt; see the notes after the results.", "values": {"gap_slope_with_pressure_meV_per_GPa": -132, "gap_slope_with_log_volume_eV": 3.98, "least_direct_gap_slope_with_log_volume_eV": 3.78, "hydrostatic_bulk_modulus_GPa": 30.2}, "structure": {"cell": {"a": 13.212, "b": 3.594, "c": 8.53, "beta": 105.11}, "sites": [["Zr", "4i", 0.3338, 0, 0.6734], ["Ti", "2a", 0, 0, 0], ["S", "4i", 0.0252, 0, 0.2927], ["S", "4i", 0.3074, 0, 0.3625], ["S", "4i", 0.3699, 0, 0.9804]], "relaxed_in": "r²SCAN+rVV10", "starting_structure": "a calculated one from the Alexandria database"}, "ground_state": {"method": "r²SCAN+rVV10", "program": "dft", "energy_above_hull_meV_per_atom": 19, "band_gap_eV": 0.72, "magnetic_order": "none"}, "notes_on_the_results": {"notes": ["With 2% less and more volume (steps of 0.02 in ln V), and the shape and atoms relaxed, the pressure changes by +0.68 and −0.53 GPa, which is a bulk modulus of 30.2 GPa. Each 1% of volume changes a by 0.59%, b by 0.14% and c by 0.42%, and the angles too.", "The r²SCAN+rVV10 gap changes by −81 meV when squeezed and by +78 meV when stretched, so dE/d ln V is 3.98 eV and dE/dP is −132.0 meV per GPa.", "The least direct gap changes by −77 meV when squeezed and by +74 meV when stretched, so its dE/d ln V is 3.78 eV and its dE/dP is −125.5 meV per GPa.", "The remaining notes are on the crystal's structure and ground state.", "At its size, the gap in r²SCAN+rVV10 is typically 20 to 40% too narrow, by our tests, and can be under half the real one."]}, "run_times": {"this_property": ["r²SCAN+rVV10 relaxation in a fixed cell, 9 runs (9 atoms, 225 k-points): from 7 s (1 step) to 15 s (5 steps) on 16 vCPUs (AMD EPYC), summing to 97 s.", "r²SCAN+rVV10 single point with band energies, 3 runs (9 atoms, 120 k-points): from 4 s to 10 s (both of those: bands at 66 k-points) on 16 vCPUs (AMD EPYC), summing to 21 s.", "Together these used 31 vCPU-minutes."]}}